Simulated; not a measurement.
{"title": "On fluorinated monoclinic HfO₂(-111), with 18.3 F per nm², one Hf atom takes 3 acnac in exchange for the surface's halide", "sort": "ligand exchange", "process": "A model of a step in thermal atomic layer etching. Materials and reagents are varied systematically, so this pair needn't be a known or workable etch.", "surface": "fluorinated monoclinic HfO₂(-111), with 18.3 F per nm². The reacting atom is one of the top Hf atoms, chosen for its bonds to F. As prepared it has 5 F and 3 O as neighbours, of which 1 F is terminal. But the starting surface here is a rebuilt form that a search found, 1.19 eV below the prepared one in r²SCAN+rVV10, in which the Hf atom has already come out onto the surface, 6.3 Å from its site, and has 6 F as neighbours. An O and an F have also traded sites 8 Å from that atom, which gives 0.2 eV of that gain.", "notation": "Each energy is that of its equation's right side less the left, so it's negative where energy is released. What isn't in square brackets is a gas. acnac is 4-iminopent-2-en-2-olate.", "series": [{"series": "On fluorides and fluorinated surfaces, a metal atom takes 3 acnac in exchange for the surface's halide", "what_changes": "the surface", "here": "fluorinated monoclinic HfO₂(-111), with 18.3 F per nm²"}, {"series": "On fluorinated monoclinic HfO₂(-111), with 18.3 F per nm², one Hf atom takes 3 of an anionic ligand in exchange for the surface's halide", "what_changes": "the ligand", "here": "acnac"}, {"series": "On fluorinated monoclinic HfO₂(-111), with 18.3 F per nm², one Hf atom takes one acnac after another", "what_changes": "their number", "here": 3}], "method": {"slab": "The slab was cut from the bulk crystal, with 3 trilayers, of which the lowest is held. Some of the top layer's O were each exchanged for two F, at places that were sought with the learned potential PET-MAD and ranked in r²SCAN+rVV10. That layer is an oxyfluoride, with about a quarter of the F below the surface. Its back has the same ending, which is held too. For this record DFT relaxed all but the 48 held atoms of the slab's 132 (Hf₃₆O₄₈F₄₈), in a periodic cell of 11.87 by 12.09 Å at 114° (1.31 nm²) that is 30 Å high.", "dft": "Plane-wave PAW DFT in our DFT code, with a cutoff of 570 eV (around which the plane waves fade out), the Γ point alone, Gaussian smearing of 0.02 eV and a dipole correction. Each gas is one molecule in a box, at the same cutoff. Structures were converged on r²SCAN+rVV10's own forces, to 0.03 eV/Å unless a doubt says otherwise, by our optimiser, in which a learned potential only chooses the next point. Each energy is then a single point with a search for lower electronic states, magnetic ones included. The values in HSE06-D3(BJ), rev-vdW-DF2, RPBE and ωB97M-V are such single points on r²SCAN+rVV10's structures, and not those methods' own minima or saddles. RPBE has no dispersion term, so can put a state that dispersion binds, as it does a large adsorbed molecule, far too high.", "search": "Each changed surface was searched with the potential PET-MAD-S 1.6, learned from r²SCAN without spin, with D3(BJ) added, in 432 to 816 relaxations from random starts, short hot dynamics, ligands placed anew and hops of anions. Only forms in which every ligand is whole and bonded to the reacting atom, and no other metal atom has moved by over 1.6 Å, were counted. Those counts include a deeper search, from new starts and with more moves of anions, for the starting surface, the surface with 2 acnac on its Hf atom and 2 F fewer, the surface with 3 acnac on its Hf atom and 3 F fewer and the surface without its Hf atom and 4 F. The prepared surface stays the start unless DFT puts another form over 0.1 eV lower. A further search began from a form of the state before that DFT had relaxed. More starts were then made from these states' forms and their relatives' (with other ligands, or more or fewer, on this slab or a like one), and most were first relaxed and ranked with a second learned potential. Such a start led DFT to the given form of [the starting surface], [the surface with 2 acnac on its Hf atom and 2 F fewer] and [the surface without its Hf atom and 4 F]. This record's counts and times leave out that ranking, and the starts that weren't kept. Molecules' shapes and spins were searched with the learned potential OrbMol-v2. DFT relaxed the lowest one or few of each, and its own lowest is given. A lower form may exist."}, "known_errors": ["This sort missed our check against the temperatures at which chlorosilanes and TiCl₄ begin to etch fluoride powders, which tests only an order. Over 17 cases, the energy of an atom's whole removal from one flat face in r²SCAN+rVV10 put 28 of 38 like pairs (74%) in the measured order, where the mark was 75% and chance gives 50%. Those cases rest on seven slabs, and no other ligand or sort of surface was tested.", "A search with twice the effort and another seed led DFT to a form of one of the changed surfaces over 0.1 eV lower in 11 of 46 repeated cases (by up to 1.33 eV). Those repeats were made without any deeper search. On halides, slabs with 1.5 to 2.1 times the atoms changed 12 cases' energies by 0.076 eV on average (2.1% of their mean size), and by at most 0.22. VASP, on the same structures and where it found the same total moments, changed 26 cases' energies by 0.035 eV on average (1.3% of their mean size), and by at most 0.18. A finer k-mesh changed 24 cases' energies by 0.007 eV on average (0.2% of their mean size), and by at most 0.08.", "With two or more ligands on the atom, one search alone can miss a far lower form. ", "Molecules and crystals passed our check of the changes between like cases, against measured or tabulated enthalpies, which include the vibrations that these energies lack. r²SCAN+rVV10's mean errors, with their shares of the enthalpies' mean size, were 0.17 eV (5%) for 19 sublimations of halides, 0.10 eV (9%) for 13 gaseous dimers and adducts, 0.31 eV (33%) for 9 gas reactions that each exchange two to four F for Cl (half of it from InF₃ alone) and 0.33 eV (35%) for 4 reactions that form gaseous acetylacetonates. In the first two groups its values mostly lie above the enthalpies. On r²SCAN+rVV10's structures the four shares were 4, 8, 50 and 52% in HSE06-D3(BJ); 11, 10, 39 and 46% in rev-vdW-DF2; 43, 42, 41 and 53% in RPBE; 4, 5, 35 and 24% in ωB97M-V.", "Energies are electronic ones, extrapolated to no smearing, with no zero-point, thermal or entropy terms and no spin–orbit coupling. They hold for this slab and coverage, and the slab's size wasn't varied for this case.", "These are differences between minima. No barrier was calculated, nor any decomposition of the ligands, and each gas is the one written molecule, though some would condense or form larger ones."], "doubts": ["Some of these results are doubtful; see the notes after them."], "values": [{"quantity": "energy to take up the last ligand from its acid", "definition": "[the surface with 2 acnac on its Hf atom and 2 F fewer] + Hacnac → [the surface with 3 acnac on its Hf atom and 3 F fewer] + HF", "eV": {"r²SCAN+rVV10": 0.69, "HSE06-D3(BJ)": 0.66, "rev-vdW-DF2": 0.76, "RPBE": 2.04, "ωB97M-V": 0.44}, "agreement": "The 4 methods with dispersion agree on the sign, and span 0.32 eV, or 46% of r²SCAN+rVV10's value. RPBE, without dispersion, has the same sign as r²SCAN+rVV10."}, {"quantity": "energy for the atom to leave with its ligands", "definition": "[the surface with 3 acnac on its Hf atom and 3 F fewer] → [the surface without its Hf atom and 4 F] + HfF(acnac)₃", "eV": {"r²SCAN+rVV10": 3.94, "HSE06-D3(BJ)": 3.94, "rev-vdW-DF2": 3.05, "RPBE": -0.66, "ωB97M-V": 4.25}, "agreement": "The 4 methods with dispersion agree on the sign, and span 1.20 eV, or 30% of r²SCAN+rVV10's value. RPBE, without dispersion, has the opposite sign to r²SCAN+rVV10."}, {"quantity": "energy for the atom to leave as its plain halide", "definition": "[the starting surface] → [the surface without its Hf atom and 4 F] + HfF₄", "eV": {"r²SCAN+rVV10": 2.78, "HSE06-D3(BJ)": 2.59, "rev-vdW-DF2": 2.19, "RPBE": 1.03, "ωB97M-V": 2.87}, "agreement": "The 4 methods with dispersion agree on the sign, and span 0.68 eV, or 24% of r²SCAN+rVV10's value. RPBE, without dispersion, has the same sign as r²SCAN+rVV10."}, {"quantity": "energy of the whole removal from this site", "definition": "[the starting surface] + 3 Hacnac → [the surface without its Hf atom and 4 F] + HfF(acnac)₃ + 3 HF", "eV": {"r²SCAN+rVV10": 3.04, "HSE06-D3(BJ)": 2.84, "rev-vdW-DF2": 2.7, "RPBE": 2.54, "ωB97M-V": 2.91}, "agreement": "The 4 methods with dispersion agree on the sign, and span 0.34 eV, or 11% of r²SCAN+rVV10's value. RPBE, without dispersion, has the same sign as r²SCAN+rVV10."}], "notes": ["With 2 acnac, 1 of the surface's own O has changed site. That state's energy includes this, on which the methods can differ much.", "With 3 acnac, 1 of the surface's own O has changed site. That state's energy includes this, on which the methods can differ much."], "states": {"about": "All of these are r²SCAN+rVV10's, unless a key names another method. An atom's number is its place in the cell, and a bonded neighbour is any atom within about 1.3 times the sum of the covalent radii. A slab's gap and edges are those of the whole thin slab at its k-points, surface states and underside included, so they aren't the material's own. Where a molecule has no bound empty level, its LUMO is a state of its box. The dipole is the whole cell's, and is positive where its positive end is on top. Numbers differ from state to state. Positions are those of the reacting atom, its ligands and their bonded neighbours, or of the atoms around a vacancy, with the vacuum along +z.", "each": [{"state": "the starting surface", "formula": "Hf₃₆O₄₈F₄₈", "other_starts_relaxed_by_dft_lie_higher_by_eV": [0.22, 0.35, 0.62, 0.67, 0.68, 0.76, 0.77, 0.9, 1.19], "bonded_neighbours_Å": {"Hf112": "F127 1.88, F131 1.89, F95 1.89, F125 2.19, F130 2.20, F128 2.22"}, "bonds_that_tie_it_to_the_surface_Å": {"Hf112": [2.19, 2.2, 2.22]}, "bader_charges_e": {"Hf112": 2.85}, "gap_eV": {"r²SCAN+rVV10": 5.09, "HSE06-D3(BJ)": 6.27}, "band_edges_from_the_vacuum_eV": {"r²SCAN+rVV10": {"highest_filled": -9.91, "lowest_empty": -4.83}, "HSE06-D3(BJ)": {"highest_filled": -10.78, "lowest_empty": -4.51}}, "dipole_e_Å": -0.24, "positions_Å": "F95 0.26 -3.77 18.75; Hf112 -0.50 -2.18 18.07; F125 -1.22 -0.74 16.59; F127 -1.98 -1.86 19.19; F128 0.85 -2.43 16.33; F130 -1.84 -3.41 16.84; F131 0.70 -0.86 18.68"}, {"state": "the surface with 2 acnac on its Hf atom and 2 F fewer", "formula": "Hf₃₆C₁₀H₁₆N₂O₅₀F₄₆", "other_starts_relaxed_by_dft_lie_higher_by_eV": [0.15, 0.16, 0.2, 0.21, 1.8, 1.92, 1.95, 2.01], "bonded_neighbours_Å": {"Hf111": "O131 2.02, O146 2.04, F127 2.13, F124 2.15, F129 2.21, N152 2.18, N137 2.18"}, "bonds_that_tie_it_to_the_surface_Å": {"Hf111": [2.13, 2.15, 2.21]}, "ligands'_bonds_to_metal_atoms_Å": ["acnac: O131–Hf111 2.02, N137–Hf111 2.18", "acnac: O146–Hf111 2.04, N152–Hf111 2.18"], "rise_from_its_starting_place_Å": -0.09, "bader_charges_e": {"Hf111": 2.76, "O131": -1.25, "N137": -1.32, "O146": -1.24, "N152": -1.31, "sum over the ligands": -1.04}, "gap_eV": {"r²SCAN+rVV10": 3.16, "HSE06-D3(BJ)": 3.94}, "dipole_e_Å": 1.36}, {"state": "the surface with 3 acnac on its Hf atom and 3 F fewer", "formula": "Hf₃₆C₁₅H₂₄N₃O₅₁F₄₅", "other_starts_relaxed_by_dft_lie_higher_by_eV": [0.16, 0.68, 0.76, 0.95, 1.77, 1.8, 1.85, 2.64], "bonded_neighbours_Å": {"Hf111": "O130 2.04, O160 2.07, O145 2.41, F120 2.17, F115 2.33, N166 2.21, N136 2.26, N151 2.32"}, "bonds_that_tie_it_to_the_surface_Å": {"Hf111": [2.17, 2.33]}, "ligands'_bonds_to_metal_atoms_Å": ["acnac: O130–Hf111 2.04, N136–Hf111 2.26", "acnac: O145–Hf111 2.41, O145–Hf112 2.17, N151–Hf111 2.32", "acnac: O160–Hf111 2.07, N166–Hf111 2.21"], "rise_from_its_starting_place_Å": 0.08, "bader_charges_e": {"Hf111": 2.75, "O130": -1.24, "N136": -1.31, "O145": -1.26, "N151": -1.28, "O160": -1.24, "N166": -1.29, "sum over the ligands": -1.7}, "gap_eV": {"r²SCAN+rVV10": 2.8, "HSE06-D3(BJ)": 3.58}, "band_edges_from_the_vacuum_eV": {"r²SCAN+rVV10": {"highest_filled": -5.19, "lowest_empty": -2.39}, "HSE06-D3(BJ)": {"highest_filled": -5.64, "lowest_empty": -2.06}}, "dipole_e_Å": 1.55, "positions_Å": "Hf111 -0.12 -1.95 18.15; Hf112 -2.08 -3.93 15.05; F115 -1.05 -0.75 16.38; F120 0.88 -2.38 16.27; O130 -0.02 -2.38 20.14; C131 0.87 -2.89 20.93; C132 0.32 -3.49 22.18; C133 2.22 -2.88 20.67; C134 2.81 -2.28 19.53; C135 4.31 -2.24 19.43; N136 2.09 -1.79 18.55; H137 -0.36 -4.31 21.91; H138 1.10 -3.87 22.84; H139 -0.28 -2.75 22.71; H140 2.89 -3.30 21.42; H141 4.78 -2.37 20.40; H142 4.64 -3.04 18.77; H143 4.64 -1.30 18.98; H144 2.67 -1.35 17.83; O145 -1.78 -3.35 17.12; C146 -2.23 -4.16 18.12; C147 -3.67 -4.04 18.53; C148 -1.42 -5.05 18.73; C149 -0.01 -5.19 18.45; C150 0.59 -6.56 18.48; N151 0.67 -4.13 18.17; H152 -4.04 -3.05 18.27; H153 -3.75 -4.19 19.60; H154 -4.29 -4.77 18.02; H155 -1.87 -5.74 19.44; H156 0.07 -7.21 17.78; H157 1.65 -6.54 18.24; H158 0.46 -7.00 19.48; H159 1.64 -4.32 17.92; O160 -1.95 -1.23 18.81; C161 -2.55 -0.09 18.75; C162 -4.04 -0.14 18.86; C163 -1.89 1.11 18.61; C164 -0.48 1.23 18.55; C165 0.09 2.61 18.67; N166 0.33 0.20 18.43; H167 -4.49 0.85 18.91; H168 -4.46 -0.65 17.98; H169 -4.33 -0.74 19.73; H170 -2.47 2.02 18.61; H171 -0.17 3.04 19.64; H172 1.17 2.62 18.55; H173 -0.33 3.26 17.90; H174 1.30 0.48 18.43"}, {"state": "Hacnac", "formula": "C₅H₉NO", "bonded_neighbours_Å": {"H1": "N8 1.02"}, "bader_charges_e": {"H1": 0.51, "O2": -1.21, "N8": -1.28}}, {"state": "HF", "formula": "HF", "bonded_neighbours_Å": {"H1": "F2 0.92"}, "bader_charges_e": {"H1": 0.72, "F2": -0.72}}, {"state": "the surface without its Hf atom and 4 F", "formula": "Hf₃₅O₄₈F₄₄", "other_starts_relaxed_by_dft_lie_higher_by_eV": [0.29, 0.32, 0.35, 0.35, 0.69, 0.93, 1.0, 1.0, 1.02, 1.18], "bonded_neighbours_Å": {"F124": "Hf105 1.89", "F126": "Hf111 1.89", "F121": "Hf103 1.89", "Hf105": "F124 1.89, F100 2.22, O93 2.11, O110 2.14, O88 2.18, O86 2.21, O80 2.23", "F123": "Hf106 1.90", "Hf112": "F127 1.87, F116 2.10, F99 2.22, F113 2.43, O85 2.05, O110 2.12, O88 2.14", "Hf106": "F123 1.90, F119 2.18, O89 2.10, O108 2.12, O85 2.14, O91 2.23, O79 2.27"}, "gap_eV": {"r²SCAN+rVV10": 5.04, "HSE06-D3(BJ)": 6.23}, "dipole_e_Å": -0.01, "positions_Å": "Hf105 -3.50 9.35 14.50; Hf106 2.61 13.06 14.53; Hf112 -0.61 10.79 15.18; F121 -6.46 10.78 16.63; F123 2.82 12.85 16.41; F124 -3.72 9.42 16.38; F126 -7.11 7.24 16.94"}, {"state": "HfF(acnac)₃", "formula": "HfC₁₅H₂₄N₃O₃F", "other_starts_relaxed_by_dft_lie_higher_by_eV": [0.04], "bonded_neighbours_Å": {"Hf1": "F2 1.94, O3 2.12, O33 2.13, O18 2.14, N24 2.24, N39 2.25, N9 2.28"}, "bader_charges_e": {"Hf1": 2.74, "F2": -0.74, "O3": -1.27, "N9": -1.28, "O18": -1.26, "N24": -1.3, "O33": -1.27, "N39": -1.29}, "homo_lumo_gap_eV": {"r²SCAN+rVV10": 3.35, "HSE06-D3(BJ)": 4.14}, "positions_Å": "Hf1 9.73 10.64 10.94; F2 8.13 9.92 10.11; O3 10.88 11.41 12.54; C4 10.69 11.90 13.71; C5 11.89 12.52 14.36; C6 9.47 11.87 14.37; C7 8.31 11.23 13.87; C8 7.13 11.13 14.81; N9 8.24 10.73 12.67; H10 12.68 11.76 14.43; H11 12.28 13.32 13.72; H12 11.68 12.92 15.35; H13 9.43 12.29 15.37; H14 7.39 10.52 15.67; H15 6.86 12.12 15.19; H16 6.27 10.69 14.32; H17 7.36 10.27 12.47; O18 9.90 8.72 11.88; C19 10.86 8.02 12.34; C20 10.48 6.97 13.34; C21 12.18 8.16 11.93; C22 12.56 9.01 10.87; C23 13.95 8.86 10.33; N24 11.73 9.87 10.32; H25 9.75 6.29 12.89; H26 11.34 6.40 13.69; H27 9.99 7.45 14.19; H28 12.93 7.50 12.35; H29 14.04 7.93 9.77; H30 14.21 9.69 9.67; H31 14.67 8.82 11.14; H32 12.13 10.35 9.52; O33 10.16 11.41 9.00; C34 9.67 12.32 8.23; C35 9.98 12.15 6.78; C36 8.94 13.40 8.68; C37 8.69 13.63 10.05; C38 8.02 14.93 10.41; N39 9.01 12.78 10.99; H40 11.07 12.11 6.64; H41 9.58 11.19 6.43; H42 9.57 12.95 6.17; H43 8.60 14.13 7.96; H44 8.61 15.78 10.05; H45 7.04 15.00 9.93; H46 7.89 15.03 11.49; H47 8.78 13.12 11.91"}, {"state": "HfF₄", "formula": "HfF₄", "bonded_neighbours_Å": {"Hf1": "F5 1.89, F2 1.89, F4 1.89, F3 1.89"}, "bader_charges_e": {"Hf1": 2.78, "F5": -0.69}}]}, "notes_on_the_results": {"doubts": ["In the surface with 2 acnac on its Hf atom and 2 F fewer the ligands come within 2.7 Å of their periodic images, so its energy is that of a crowded layer.", "In the surface with 2 acnac on its Hf atom and 2 F fewer, 4 atoms that lay over 6 Å from the site have moved by over 0.9 Å, so its energy includes a wider rearrangement, and may depend on the cell.", "In the surface with 3 acnac on its Hf atom and 3 F fewer the ligands come within 2.6 Å of their periodic images, so its energy is that of a crowded layer.", "In the surface with 3 acnac on its Hf atom and 3 F fewer, 5 atoms that lay over 6 Å from the site have moved by over 0.9 Å, so its energy includes a wider rearrangement, and may depend on the cell."]}, "run_times": ["r²SCAN+rVV10 relaxation in our DFT code, with the learned potential PET-MAD choosing the steps, 53 runs (127 to 174 atoms): 49 to 655 s each on 16 vCPUs (AMD EPYC, AMD EPYC 9755, Intel Xeon).", "r²SCAN+rVV10 single point in our DFT code, with a search for lower electronic states, 53 runs (127 to 174 atoms): 107 to 949 s each on 16 vCPUs (AMD EPYC, AMD EPYC 9755, Intel Xeon, Intel Xeon 6975P-C).", "search for low forms with the learned potential PET-MAD and D3(BJ), 15 runs (127 to 174 atoms): 1,038 to 12,558 s each on 16 vCPUs (AMD EPYC, Intel Xeon).", "search for low forms with the learned potential PET-MAD and D3(BJ), 2 runs (132 atoms): 2,645 to 3,143 s each on 32 vCPUs (AMD EPYC).", "rev-vdW-DF2 single point in our DFT code, with a search for lower electronic states, 5 runs (127 to 174 atoms): 71 to 195 s each on 16 vCPUs (AMD EPYC, AMD EPYC 9755, Intel Xeon).", "RPBE single point in our DFT code, with a search for lower electronic states, 5 runs (127 to 174 atoms): 51 to 153 s each on 16 vCPUs (AMD EPYC, AMD EPYC 9755).", "HSE06-D3(BJ) single point in our DFT code, with a search for lower electronic states, 5 runs (127 to 174 atoms): 23 to 27 s each on one H100.", "ωB97M-V single point in our DFT code, with a search for lower electronic states, 5 runs (127 to 174 atoms): 56 to 66 s each on one H100.", "search for a molecule's low forms with the learned potential OrbMol-v2, 4 runs (2 to 47 atoms): 16 to 507 s each on 8 vCPUs (AMD EPYC, Intel Xeon).", "r²SCAN+rVV10 relaxation of a molecule in our DFT code, with the learned potential OrbMol-v2 choosing the steps, 5 runs (2 to 47 atoms): 12 to 147 s each on 16 vCPUs (AMD EPYC, Intel Xeon).", "r²SCAN+rVV10 single point of a molecule in our DFT code, with a search for lower electronic states, 3 runs (2 to 16 atoms): 32 to 57 s each on 8 vCPUs (AMD EPYC).", "rev-vdW-DF2 single point of a molecule in our DFT code, with a search for lower electronic states, 3 runs (2 to 16 atoms): 18 to 33 s each on 8 vCPUs (AMD EPYC).", "RPBE single point of a molecule in our DFT code, with a search for lower electronic states, 3 runs (2 to 16 atoms): 9 to 18 s each on 8 vCPUs (AMD EPYC).", "HSE06-D3(BJ) single point of a molecule in our DFT code, with a search for lower electronic states, 2 runs (5 to 16 atoms): 11 to 19 s each on one H200.", "ωB97M-V single point of a molecule in our DFT code, with a search for lower electronic states (16 atoms): 20 s on one H200.", "HSE06-D3(BJ) single point of a molecule in our DFT code, with a search for lower electronic states (2 atoms): 19 s on 8 vCPUs (AMD EPYC).", "ωB97M-V single point of a molecule in our DFT code, with a search for lower electronic states (2 atoms): 66 s on 8 vCPUs (AMD EPYC).", "r²SCAN+rVV10 single point of a molecule in our DFT code, with a search for lower electronic states, 2 runs (47 atoms): 173 to 187 s each on 16 vCPUs (AMD EPYC).", "rev-vdW-DF2 single point of a molecule in our DFT code, with a search for lower electronic states (47 atoms): 206 s on 16 vCPUs (Intel Xeon).", "RPBE single point of a molecule in our DFT code, with a search for lower electronic states (47 atoms): 95 s on 16 vCPUs (Intel Xeon).", "HSE06-D3(BJ) single point of a molecule in our DFT code, with a search for lower electronic states (47 atoms): 622 s on 16 vCPUs (Intel Xeon).", "a run of our DFT code that needed more memory (47 atoms): 288 s on 16 vCPUs (Intel Xeon).", "ωB97M-V single point of a molecule in our DFT code, with a search for lower electronic states (47 atoms): 356 s on 32 vCPUs (AMD EPYC).", "ωB97M-V single point of a molecule in our DFT code, with a search for lower electronic states (5 atoms): 17 s on one H100."]}